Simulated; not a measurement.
{"formula": "CaPd4Au8", "space_group": "I4/mmm", "property": "plasma frequency and Fermi velocity", "method": {"name": "r²SCAN", "program": "The DFT code and BoltzTraP2 26.3.1", "known_error": "In our tests on 28 metals, its plasma frequencies missed the measured ones by 13% in the median and were mostly too high, most of all in the magnets Fe and FeSn, at 1.7 and 2.6 times the measured."}, "notes": ["BoltzTraP2 interpolated the bands from 574 irreducible k-points. The sums over the Fermi surface are at 300 K, without spin–orbit coupling. The plasma frequency is Drude's, unscreened. All electrons are taken to have one mean free path λ, which isn't calculated. Correlations that make electrons heavier are left out."], "values": {"plasma_frequency_eV": 4.91, "rms_fermi_velocity_1e5_m_per_s": 7.36, "resistivity_times_mean_free_path_1e-16_ohm_m2": 15.7, "lowest_plasma_frequency_eV": 4.47, "highest_plasma_frequency_eV": 5.12, "resistivity_times_mean_free_path_along_best_axis_1e-16_ohm_m2": 15.0, "resistivity_times_mean_free_path_along_worst_axis_1e-16_ohm_m2": 17.2}, "structure": {"cell": {"a": 9.217, "c": 5.558}, "sites": [["Ca", "2a", 0, 0, 0], ["Pd", "8f", 0.25, 0.25, 0.25], ["Au", "8i", 0.336, 0, 0], ["Au", "8j", 0.2795, 0.5, 0]], "relaxed_in": "r²SCAN", "starting_structure": "a calculated one from the Alexandria database"}, "ground_state": {"method": "r²SCAN", "program": "dft", "energy_above_hull_meV_per_atom": 32, "magnetic_order": "none"}, "notes_on_the_results": {"notes": ["The plasma frequency is 5.12 eV in the ab plane and 4.47 along c, with a root mean square of 4.91. On their own k-mesh, these sums have 0.31 states per eV and atom at the Fermi level.", "The resistivity times λ is 15.0 × 10⁻¹⁶ Ω m² in the ab plane and 17.2 along c, with a harmonic mean of 15.7."]}, "run_times": {"this_property": ["r²SCAN single point with band energies (13 atoms, 180 k-points, bands at 42 k-points): 30 s on 4 vCPUs (AMD EPYC).", "r²SCAN single point with band energies, 6 runs (13 atoms, 180 k-points): from 14 s (bands at 94 k-points) to 35 s (bands at 574 k-points) on 16 vCPUs (AMD EPYC), summing to 2.9 min.", "BoltzTraP2, band interpolation and Boltzmann transport, 4 runs (13 atoms, 8 bands): from 6 s (42 irreducible k-points) to 10 s (94 irreducible k-points) on 4 vCPUs (Intel Xeon), summing to 34 s.", "Together these used 50 vCPU-minutes."]}}